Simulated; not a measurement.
{"formula": "HgZnS2", "space_group": "R3m", "property": "band gap", "method": {"name": "HSE06, without phonons or spin–orbit coupling, but for the values that name the coupling", "program": "dft", "known_error": "In our tests on 150 semiconductors to which it gave 1 to 4 eV, HSE06 missed the measured gap by 0.3 eV on average, and was up to about 1 eV too narrow in ionic ones."}, "notes": ["The change that spin–orbit coupling makes to the gap is from HSE06 made self-consistent with it."], "caution": "The crystal's structure or ground state is in some doubt; see the notes after the results.", "structure": {"cell": {"a": 3.974, "c": 19.831}, "sites": [["Hg", "3a", 0, 0, 0], ["Zn", "3a", 0, 0, 0.4956], ["S", "3a", 0, 0, 0.1272], ["S", "3a", 0, 0, 0.6123]], "relaxed_in": "r²SCAN", "starting_structure": "a calculated one from the Materials Project"}, "values": {"band_gap_eV": 1.39, "gap_type": "direct", "valence_top_at": "Γ", "conduction_bottom_at": "Γ", "least_direct_gap_eV": 1.39, "band_gap_with_spin_orbit_eV": 1.38, "least_direct_gap_with_spin_orbit_eV": 1.38}, "ground_state": {"method": "r²SCAN", "program": "dft", "energy_above_hull_meV_per_atom": 53, "band_gap_eV": 0.79, "band_gap_with_spin_orbit_eV": 0.77, "magnetic_order": "none"}, "notes_on_the_results": {"notes": ["The remaining notes are on the crystal's structure and ground state.", "Another structure of this formula, one built by analogy in space group P-4m2, lies 20 meV per atom below the crystal."]}, "run_times": {"this_property": ["HSE06 single point with band energies (4 atoms, 196 k-points, bands at 1 k-point): 11 s on 16 vCPUs (AMD EPYC).", "HSE06 single point (4 atoms, 49 k-points): 4 s on 16 vCPUs (AMD EPYC).", "HSE06+SOC single point (4 atoms, 49 k-points): 22 s on 16 vCPUs (Intel Xeon).", "Together these used 9.9 vCPU-minutes."]}}